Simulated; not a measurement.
{"property": "migration barrier of a dopant or an impurity", "host": "NiSi", "host_structure": "orthorhombic", "guest": "Co", "defect": "Co on a site of Ni, paired with a vacancy of Ni", "definition": "The highest point of the lowest path that was found on which the guest can travel without end in at least one direction, counted from the defect's lowest form (a form is a relaxed local minimum). As for diffusion in equilibrium, the path needn't pass through that form, though a guest that starts there has to get out of it first. Only paths on which the vacancy stays within 4.3 Å of the guest's site count, so the path has any way that the vacancy needs round the guest as well as their exchange. At most one host atom may be on a site of another element, and it has to stay near the guest. It leaves out the energy to form the vacancy.", "method": "Plane-wave PAW DFT in our DFT code, on the host's r²SCAN lattice, with the supercell fixed and all atoms free. Forms were relaxed from many starts and joined by climbing-image elastic bands, in r²SCAN at 420 eV, in 96 sites with 2×2×2 k-points. In all it took 23 relaxations and 31 bands in r²SCAN. r²SCAN's barrier is from single points on the deciding structures, at 520 eV with 4×4×4 k-points. The moments were free, from one start in which none was reversed. There is no zero-point, thermal, spin–orbit or added dispersion term.", "known_errors": "r²SCAN missed 10 measured activation energies of solutes in Cu and Al by 0.23 eV on average (at worst 0.56 too low). No other host was checked. The search can miss a lower form or path. A second one, with other random starts and twice the effort, moved 3 of 97 barriers by over 0.1 eV. VASP, on the same structures, came within 0.02 eV of 18 r²SCAN barriers of closed-shell defects in hosts with a gap, on average, and 0.11 at worst.", "migration_barrier_eV": {"r2SCAN": 2.72}, "r2SCAN_barrier_is_for_travel": "along [0 1 0]", "highest_hop_in_which_the_guest_moves": {"top_over_the_lowest_form_eV": {"r2SCAN": 2.72}, "top_over_its_own_lower_end_in_r2SCAN_as_relaxed_eV": 2.56}, "directions": {"about": "These are r²SCAN's as relaxed, and those by extent count from form A. Directions and planes are in the conventional cell, and stand for their equivalents, which together may span more dimensions than one path does. All but the lowest had a lighter search, and so are upper bounds.", "r2SCAN_barriers_by_extent_of_travel_eV": {"along [0 1 0]": 2.68, "in all three dimensions": 2.97}}, "path": {"about": "Structures and energies here are r²SCAN's as relaxed, before the final single points, and energies count from form A. A letter stands for all of a form's copies by symmetry, and a hop may be taken either way. Up to five of the lowest forms are listed, with those on the path. Other atoms than those named may lie well off their sites.", "forms": {"A": {"r2SCAN_energy_eV": 0.0, "is": "Co on a site of Ni, with a site of Ni empty 2.6 Å from its own. Nearest to the guest are 6 Si at 2.24 to 2.29 Å and 3 Ni at 2.62 to 2.69 Å."}, "B": {"r2SCAN_energy_eV": 0.03, "is": "Co on a site of Ni, with a site of Ni empty 3.4 Å from its own. Nearest to the guest are 6 Si at 2.24 to 2.39 Å and 4 Ni at 2.63 to 2.75 Å."}, "C": {"r2SCAN_energy_eV": 0.07, "is": "Co on a site of Ni, with a site of Ni empty 4.1 Å from its own. Nearest to the guest are 6 Si at 2.24 to 2.39 Å and 4 Ni at 2.64 to 2.71 Å."}, "D": {"r2SCAN_energy_eV": 0.07, "is": "Co on a site of Ni, with a site of Ni empty 4.1 Å from its own. Nearest to the guest are 6 Si at 2.24 to 2.37 Å and 4 Ni at 2.62 to 2.74 Å."}, "E": {"r2SCAN_energy_eV": 0.07, "is": "Co on a site of Ni, with a site of Ni empty 2.6 Å from its own. Nearest to the guest are 6 Si at 2.19 to 2.36 Å and 3 Ni at 2.62 to 2.70 Å."}, "F": {"r2SCAN_energy_eV": 0.08, "is": "Co on a site of Ni, with a site of Ni empty 4.3 Å from its own. Nearest to the guest are 6 Si at 2.24 to 2.42 Å and 4 Ni at 2.63 to 2.71 Å."}, "G": {"r2SCAN_energy_eV": 0.12, "is": "Co on a site of Ni, with a site of Ni empty 2.7 Å from its own. Nearest to the guest are 6 Si at 2.24 to 2.34 Å and 3 Ni at 2.62 to 2.67 Å."}}, "hops": [{"hop": 1, "between": ["A", "D"], "largest_moves": "Ni by 2.8 Å", "r2SCAN_energies_along_it_eV": [0.0, 0.23, 0.98, 1.68, 2.1, 1.93, 1.11, 0.34, 0.07]}, {"hop": 2, "between": ["D", "F"], "largest_moves": "Ni by 2.8 Å", "r2SCAN_energies_along_it_eV": [0.07, 0.31, 1.08, 1.79, 2.21, 2.02, 1.16, 0.36, 0.09]}, {"hop": 3, "between": ["B", "F"], "largest_moves": "Ni by 2.7 Å", "r2SCAN_energies_along_it_eV": [0.03, 0.28, 1.06, 2.12, 2.53, 2.12, 1.18, 0.34, 0.08]}, {"hop": 4, "between": ["G", "B"], "largest_moves": "Ni by 2.8 Å", "r2SCAN_energies_along_it_eV": [0.12, 0.33, 1.03, 1.88, 2.18, 1.94, 1.04, 0.28, 0.03]}, {"hop": 5, "between": ["G", "G"], "largest_moves": "Co by 2.8 Å", "r2SCAN_energies_along_it_eV": [0.12, 0.41, 1.32, 2.36, 2.68, 2.4, 1.28, 0.37, 0.12], "is_the_highest": true, "its_moments_or_occupations_change_on_the_way": true}], "a_sequence_of_hops_that_repeats": [1, 2, 3, 4, 5, 4, 3, 2, 1], "at_the_highest_saddle": "Nearest to the guest are 3 Si at 2.11 to 2.28 Å, 1 Ni at 2.56 Å and 1 Si at 2.59 Å."}, "r2SCAN_as_relaxed_by_sites_in_the_supercell_eV": {"96": 2.69}, "structures": {"about": "The cells are the host's r²SCAN ones. The atoms are those within 4.5 Å of the guest, in Å from it, as r²SCAN relaxed them. The saddle needn't lie beside the lowest form.", "space_group": "Pnma (62)", "conventional_cell_ang": [[5.101, 0.0, 0.0], [0.0, 3.352, 0.0], [0.0, 0.0, 5.566]], "supercell_ang": [[0.0, 0.0, -11.131], [0.0, -10.057, -5.566], [-10.202, 0.0, -5.566]], "lowest_form": ["Co 0.00 0.00 0.00", "Si -1.64 0.00 -1.52", "Si -0.90 -1.65 1.24", "Si -0.90 1.65 1.24", "Si 1.62 -1.51 -0.53", "Si 1.62 1.51 -0.53", "Si 1.02 0.00 2.05", "Ni -2.54 0.00 0.66", "Ni -0.04 -1.67 -2.11", "Ni -0.04 1.67 -2.11", "Ni 0.03 3.36 -0.01", "Ni 0.03 -3.36 -0.01", "Si 0.90 0.00 -3.39", "Si 3.46 0.00 -1.44", "Ni -0.03 -1.64 3.44", "Ni -0.03 1.65 3.44", "Si -3.49 1.68 -0.60", "Si -3.49 -1.69 -0.60", "Si -1.65 -3.34 -1.53", "Si -1.65 3.35 -1.53", "Si 0.90 3.33 2.18", "Si 0.90 -3.34 2.18", "Ni 2.51 -1.65 -2.78", "Ni 2.51 1.65 -2.78", "Ni 2.50 1.69 2.79", "Ni 2.50 -1.70 2.79", "Ni -2.59 -1.68 2.76", "Ni -2.59 1.68 2.76", "Ni -2.61 1.67 -2.80", "Ni -2.61 -1.67 -2.80", "Ni 2.57 -3.26 0.64", "Ni 2.57 3.26 0.64", "Ni -2.52 -3.35 0.67", "Ni -2.52 3.35 0.67", "Si -1.63 0.00 4.02"], "highest_saddle": ["Co 0.00 0.00 0.00", "Si 1.51 1.25 0.79", "Si -2.13 -0.67 -0.25", "Si 0.49 -0.62 -2.14", "Ni -0.51 -2.32 -0.96", "Si 1.09 -2.26 0.63", "Si -1.32 0.79 2.28", "Ni 2.08 1.02 -1.50", "Ni -0.39 2.58 1.23", "Ni 2.17 -0.67 1.86", "Si 3.01 -0.72 -0.33", "Si -2.04 2.61 -0.34", "Si 0.43 2.56 -2.14", "Si 0.46 -0.70 3.32", "Si -1.36 1.04 -3.02", "Ni 2.06 -2.40 -1.59", "Si -1.35 -2.22 2.47", "Ni -3.08 1.00 -1.57", "Ni -3.04 -0.70 1.89", "Si -3.92 1.00 0.62", "Ni -0.42 -3.92 1.23", "Si -1.37 -2.35 -3.13", "Ni 2.21 2.91 1.97", "Ni -3.04 -2.34 -1.59", "Si 3.09 2.76 -0.33", "Ni 2.15 -0.65 -3.68", "Ni -0.49 4.25 -0.92", "Ni -0.40 -0.63 -4.32", "Ni -2.94 2.66 1.88", "Si 0.47 2.71 3.43"]}, "warnings_in_any_run_including_those_set_aside": {"cutoff_below_recommended": "The cutoff of 420 eV is below the recommended 500 eV.", "lost_moment": "An atom or the cell lost its initial magnetic moment.", "neb_electronic_states": "The barrier may be based on energies from two different electronic states.", "neb_end_point": "The last end point is at least 1.610 eV higher than another geometry on the same side of the energy maximum, so the barrier from this end point is underestimated.", "changed_spin": "The magnetic moment of an atom or the cell changed by 1.1 Bohr magnetons between two SCF runs.", "changed_orbitals": "An atom's p, d or f electrons moved to other orbitals or atoms between two SCF runs.", "barrier_in_doubt": "The path is highest at an end point, so it has no barrier, to the accuracy of force_tolerance."}, "run_times": ["a stretch of the search, which is many r²SCAN relaxations and elastic bands, in our DFT code, 6 runs (95 atoms): 4,844 to 6,637 s each on 16 vCPUs (AMD EPYC).", "r²SCAN single point, at the higher cutoff and on the finer mesh, in our DFT code, 5 runs (95 atoms): 423 to 568 s each on 16 vCPUs (AMD EPYC)."]}